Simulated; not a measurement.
{"formula": "Rb2DyHoTe4", "space_group": "P2/m", "property": "effective masses", "method": {"name": "r²SCAN+rVV10 without spin–orbit coupling or phonons, as the bare bands' conductivity masses, averaged over each edge's carriers at 300 K", "program": "Our DFT code and BoltzTraP2 26.3.1", "known_error": "We have no test with 4f electrons in the core, and in our tests against HSE06 with spin–orbit coupling, r²SCAN's mean masses were 8% off for the electrons of 12 semiconductors and 13% off for the holes of nine, which were mostly too light."}, "notes": ["A carrier's mass is the harmonic mean over directions.", "The distance to the next band is the least at one k-point, among the states within 0.1 eV of the edge.", "Spin–orbit coupling on its heavy atoms can change the masses markedly.", "Real 4f levels, which are left out, can lie within the gap, and then take the place of a band edge.", "Spin–orbit coupling splits a degenerate valence top, and can make the holes' density-of-states mass lighter.", "Coordinates of k are in the reciprocal axes of the conventional cell.", "The remaining notes are on the crystal's structure and ground state.", "Dy and Ho are calculated as trivalent, with their 4f electrons held in the core, so those moments and levels are left out. Their PAW files are pslibrary's, regenerated with an added f projector that was set by agreement with VASP.", "The ground state leaves out spin–orbit coupling, which may narrow its gap.", "The gap in r²SCAN+rVV10 is typically 20 to 30% too narrow, by our tests."], "structure": {"cell": {"a": 7.737, "b": 4.467, "c": 8.818, "beta": 107.01}, "sites": [["Rb", "1a", 0, 0, 0], ["Rb", "1e", 0.5, 0.5, 0], ["Dy", "1f", 0, 0.5, 0.5], ["Ho", "1g", 0.5, 0, 0.5], ["Te", "2m", 0.2347, 0, 0.7014], ["Te", "2n", 0.2673, 0.5, 0.2991]], "relaxed_in": "r²SCAN+rVV10", "starting_structure": "a calculated one from the Alexandria database"}, "values": {"electron_mass_mₑ": 0.48, "electron_masses_by_direction_mₑ": {"along b": 0.41, "at 2° from a": 0.42, "at 2° from the normal to the ab plane": 0.71}, "electron_density_of_states_mass_mₑ": 1.2, "effective_density_of_conduction_states_at_300_K_per_cm3": 3.5e+19, "conduction_bottom_at": "zone-boundary point k = (0.5, 0.5, −0.5)", "distance_to_the_next_conduction_band_eV": 0.0, "hole_mass_mₑ": 0.51, "hole_masses_by_direction_mₑ": {"along a": 0.37, "along b": 0.37, "normal to the ab plane": 2.5}, "hole_density_of_states_mass_mₑ": 1.0, "effective_density_of_valence_states_at_300_K_per_cm3": 2.7e+19, "valence_top_at": "Γ", "distance_to_the_next_valence_band_eV": 0.0}, "ground_state": {"method": "r²SCAN+rVV10", "program": "our DFT code", "energy_above_hull_meV_per_atom": 0, "magnetic_order_without_4f_moments": "none"}, "notes_on_the_results": {"notes": ["The conduction band comes within 0.02 eV of its bottom at Γ too.", "Two bands meet at the conduction bottom, to within 5 meV.", "Two bands meet at the valence top, to within 5 meV."]}, "run_times": {"this_property": ["Our DFT code, r²SCAN+rVV10 single point with band energies, 6 runs (8 atoms, 32 k-points): from 7 s (bands at 63 k-points) to 14 s (bands at 320 k-points) on 16 vCPUs, summing to 61 s.", "BoltzTraP2, band interpolation and Boltzmann transport (8 atoms, 5 bands, 665 irreducible k-points): 31 s on 4 vCPUs (AMD EPYC).", "Together these used 18 vCPU-minutes."]}}